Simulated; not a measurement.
{"formula": "Ta2NiS5", "space_group": "Cmcm", "property": "relaxed structure and ground state", "method": {"name": "OFR2", "program": "VASP 6.6.1", "in_general": "The crystal is relaxed with density functional theory in VASP, a plane-wave PAW code, using OFR2, a meta-GGA functional that takes the density's Laplacian in place of the orbitals' kinetic energy, with spin. DFT starts from a learned potential's guess (PET-MAD or PET-OMat) where that lies near the starting structure, and from the starting structure too where the guess goes far. A few collinear magnetic orders are tried wherever a moment survives, and the relaxation keeps the starting symmetry unless such an order lowers it. All this is at 0 K, for perfectly ordered crystals, without zero-point energy, spin–orbit coupling, a Hubbard U or long-range dispersion forces. VASP gives the energies, forces and stresses, and our own optimiser moves the atoms and the cell, with the stress corrected for the finite cutoff. In our tests 14 of 17 magnets with up to four atoms gave a result, for 4 to 38 core-hours each, and most larger ones hadn't after three hours on 16 CPUs. Its stress missed its energy's slope by enough to move the volumes of elemental H, Mn and Fe by 4 to 5%, and its forces on Zr were noisy by up to 0.08 eV/Å. Two elements that it doesn't take here converged in it to energies that seem too low by over 0.1 eV per atom, and a compound could do the same.", "caveats": ["In our tests this functional took one or more elements, which it isn't run on, to energies that seem too low by over 0.1 eV per atom. A compound could do the same."]}, "structure": {"cell": {"a": 3.401, "b": 12.513, "c": 15.062}, "sites": [["Ni", "4c", 0, 0.2011, 0.25], ["Ta", "8f", 0, 0.2774, 0.6091], ["S", "4c", 0, 0.8185, 0.25], ["S", "8f", 0, 0.0889, 0.1366], ["S", "8f", 0, 0.349, 0.0494]], "relaxed_in": "OFR2", "starting_structure": "a calculated one from the Materials Project", "before_relaxation": {"space_group": "Cmcm", "cell": {"a": 3.43, "b": 12.67, "c": 15.162}, "sites": [["Ni", "4c", 0, 0.1992, 0.25], ["Ta", "8f", 0, 0.2782, 0.609], ["S", "4c", 0, 0.8138, 0.25], ["S", "8f", 0, 0.0904, 0.1361], ["S", "8f", 0, 0.3467, 0.0501]]}}, "values": {"volume_Å3_per_atom": 20.03, "density_g_per_cm3": 6.02, "formation_energy_eV_per_atom": -1.004, "band_gap_eV": 0.0, "magnetic_order": "none"}, "notes_on_the_results": {"notes": ["Relaxed Ta₂NiS₅: space group Cmcm, 16 atoms in the primitive cell, 20.03 Å³ per atom, 6.02 g/cm³", "Neighbours: Ni has 4 S (2 at 2.21 and 2 at 2.25 Å) and 4 Ta at 2.73 Å [NiS₄ tetrahedron, angles 98 to 115°]. Ta has 6 S at 2.42 to 2.55 Å and 2 Ni at 2.73 Å [TaS₆ octahedron, angles 83 to 101°]. S1 has 2 Ni at 2.25 Å and 2 Ta at 2.44 Å. S2 has 1 Ni at 2.21 Å and 2 Ta at 2.42 Å. S3 has 3 Ta (2 at 2.49 and 1 at 2.55 Å). The shortest Ni–Ni distance is 3.40 Å and Ta–Ta 3.40 Å.", "The strongest bonds, judged by their lengths, form layers, and the shortest contact between those is S–S at 3.69 Å.", "Formation energy: −1.004 eV per atom, from ferromagnetic fcc Ni (space group Fm-3m), bcc Ta (space group Im-3m) and orthorhombic S₈ (space group Fddd).", "Magnetism: no moments. No lower state came from starting with parallel or opposed spins.", "Band gap (OFR2): none, as the valence and conduction bands overlap, by at least 0.06 eV. The density of states at the Fermi level, averaged over about 0.1 eV, is 0.15 per eV per atom."]}, "run_times": {"this_calculation": ["VASP, OFR2 single point, 2 runs (16 atoms, light settings): 15 min (24 k-points, spin-polarised) and 60 min (96 k-points) on 4 vCPUs (Intel Xeon).", "VASP, OFR2 single point, 7 runs (spin-polarised, light settings): from 13 min (16 atoms, 96 k-points) to 3.0 h (32 atoms, 48 k-points) on 16 vCPUs, summing to 11 h.", "The learned potential PET-OMat, finite-difference Hessian to precondition DFT's relaxation, 3 runs (16 atoms): 10 to 14 s each on 4 vCPUs (AMD EPYC), summing to 38 s.", "VASP, OFR2 relaxation, 3 runs (16 atoms): from 97 min (80 k-points, 4 steps) to 2.0 h (160 k-points, 5 steps) on 16 vCPUs, summing to 5.5 h.", "VASP, OFR2 single point with band energies (16 atoms, 160 k-points, bands at 434 k-points): 75 min on 16 vCPUs (AMD EPYC).", "Together these used 294 vCPU-hours."]}}